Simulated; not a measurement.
{"formula": "CrNiB3", "space_group": "Cmcm", "property": "magnetic ground state among collinear orders", "method": {"name": "r²SCAN", "program": "dft", "known_error": "On metals of V to Ni other than oxides and halides in our tests, it told rightly whether a magnet has a net moment or is an antiferromagnet in 82 of 96, made strong magnets' net moments 14% too large on average, and gave moments to 13 of 22 that have no magnetic order. Its competing phases and elements may have used any of our builds. Put on one zero, their energies agreed within 0.13 meV per atom in nine of ten, but about one magnetic run in fifty ended in another state."}, "notes": ["The moments are spins alone, and a site's is that within a sphere whose radius is about 0.4 of its atom's shortest bond.", "r²SCAN puts the magnetic metals Cr, Fe and Co too low in energy beside many of their compounds, so one that has been made can seem unstable, most of all where that element is among its competing phases.", "Plain r²SCAN's moments in the antiferromagnetic metals that we tested were about right where the measured ones are large, but 1 to 2 μB too high where those are about 2 μB or less. Plain r²SCAN also gives moments, small or large, to many metals that have no magnetic order."], "caution": "Some of these results are doubtful; see the notes after them.", "structure": {"cell": {"a": 3.032, "b": 17.439, "c": 2.959}, "sites": [["Cr", "4c", 0, 0.0719, 0.25], ["Ni", "4c", 0, 0.7932, 0.25], ["B", "4c", 0, 0.3778, 0.25], ["B", "4c", 0, 0.4751, 0.25], ["B", "4c", 0, 0.6744, 0.25]], "relaxed_in": "r²SCAN", "starting_structure": "a calculated one, made by putting other elements into a structure from the Materials Project or the Crystallography Open Database and relaxing it with the learned potential PET-OMat"}, "values": {"magnetic_order": "antiferromagnetic", "kind_of_order_is_decided_in_this_method": true, "net_moment_μB_per_formula_unit": 0.0, "site_moments_μB": {"Cr": [1.75, -1.75], "Ni": [0.14, -0.14]}, "list_of_orders": [{"order": "the ground state's order (spins opposed in none of the Cr–Cr pairs at 2.96 Å, half at 3.03 Å, none at 4.24 Å and none at 6.47 Å)", "energy_meV_per_magnetic_atom": -52}, {"order": "spins opposed in none of the Cr–Cr pairs at 2.96 Å, half at 3.03 Å, none at 4.24 Å and all at 6.47 Å", "energy_meV_per_magnetic_atom": -31}, {"order": "spins opposed in none of the Cr–Cr pairs at 2.96 Å, half at 3.03 Å, all at 4.24 Å and half at 6.47 Å", "energy_meV_per_magnetic_atom": -28}, {"order": "spins opposed in all of the Cr–Cr pairs at 2.96 Å, 3/4 at 3.03 Å, none at 4.24 Å and half at 6.47 Å", "energy_meV_per_magnetic_atom": -10.5}, {"order": "parallel spins", "energy_meV_per_magnetic_atom": 0}]}, "ground_state": {"method": "r²SCAN", "program": "dft", "energy_above_hull_meV_per_atom": 6}, "notes_on_the_results": {"notes": ["By their coarse meshes of k-points, the list's energies can be several meV off.", "Spins are opposed in all of the Cr–Cr pairs at 2.91 Å and in none at 2.96 Å. The spins form (010) layers 2.5 to 6.2 Å apart, two up and two down.", "This is the lowest state found from 14 collinear starts. The list's distances and energies, per Cr, are from rougher runs with fewer k-points, on the structure relaxed from parallel spins. With the two compared states relaxed and with the full k-points, this state lies 81 meV per Cr below parallel spins. The list leaves out further states, from −9.4 up."]}}